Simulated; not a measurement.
{"formula": "AgBiNpS4", "space_group": "Imma", "property": "Bader charges", "method": {"name": "r²SCAN+rVV10, with Bader's analysis of the density", "program": "our DFT code", "known_error": "In our tests on over 100 crystals, our DFT code's and VASP's mean charges of an element differed by 0.01 e in the median, and by about 0.3 e at most, in perchlorates, where our DFT code's match a calculation with all the electrons."}, "notes": ["Sites are numbered by element in the order of the structure's list, and are given only where an element's atoms differ by 0.05 e or more.", "A Bader charge is not an oxidation state: in a salt it's usually smaller, and in an alloy it also counts how the atoms share the space.", "Our own script averages the atoms' charges, and gives any maximum of the density on a bond between two like atoms of a non-metal or metalloid to those atoms.", "The values leave out spin–orbit coupling.", "The remaining notes are on the crystal's structure and ground state.", "A partly filled 5f shell has several states in r²SCAN, and a calculation can end in one that is up to 0.1 eV per atom above the lowest, with another gap and another ranking of the magnetic orders.", "The ground state's moments on neptunium are the spins alone, without the orbital moments that spin–orbit coupling brings. The real moments on neptunium, and their order, may be quite different, or they may vanish.", "r²SCAN puts the filled 5f levels of neptunium too high and the empty ones too low, so the real gap may be much wider than r²SCAN's.", "r²SCAN+rVV10 can choose the wrong magnetic order, or give one to a crystal that really has none."], "caution": "The crystal's structure or ground state is in some doubt; see the notes after the results.", "structure": {"cell": {"a": 7.892, "b": 8.054, "c": 11.335}, "sites": [["Ag", "4e", 0, 0.25, 0.626], ["Bi", "4c", 0.25, 0.25, 0.25], ["Np", "4a", 0, 0, 0], ["S", "8h", 0, 0.0024, 0.2358], ["S", "8i", 0.2318, 0.25, 0.0025]], "relaxed_in": "r²SCAN+rVV10", "starting_structure": "a calculated one from the Alexandria database"}, "values": {"mean_charges_e": {"Ag": 0.51, "Bi": 1.37, "Np": 2.03, "S": -0.98}, "charges_of_unlike_sites_e": {"S1": -0.95, "S2": -1.01}, "mean_basin_volumes_Å3": {"Ag": 23.8, "Bi": 21.7, "Np": 19.2, "S": 28.9}}, "ground_state": {"method": "r²SCAN+rVV10", "program": "our DFT code", "energy_above_hull_meV_per_atom": 20, "magnetic_order": "antiferromagnetic"}, "notes_on_the_results": {"notes": ["The remaining notes are on the crystal's structure and ground state.", "The ground state's band edges weren't searched for again with spin–orbit coupling, so its gap with that may be too wide."]}, "run_times": {"this_property": ["Our DFT code, r²SCAN+rVV10 single point with Bader charges (28 atoms, 64 k-points, spin-polarised): 17 min on 16 vCPUs (Intel Xeon)."]}}